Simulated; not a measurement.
{"material": "A free film of wurtzite (P6₃mc) ZnO with (11-20) faces, 5 layers of cations thick, at its crystal's own lattice, bare", "series": ["A free film of wurtzite (P6₃mc) ZnO with (11-20) faces, at its crystal's own lattice, bare. What changes is the thickness.", "A free film of a compound in the phase wurtzite (P6₃mc) with (11-20) faces, 5 layers of cations thick, at its crystal's own lattice, bare. What changes is the compound."], "method": "Plane-wave PAW DFT in VASP 6.6.1, with static nuclei and a 600 eV cutoff, on a neutral periodic film of Zn10O10 with 14 Å of vacuum and a dipole correction. It was cut from the crystal's r²SCAN+rVV10 structure (indexed on a cell of 3.231, 3.231 and 5.200 Å at 90.0°, 90.0° and 120.0°), with a face of 5.200 × 5.596 Å at 90.0°. Energies are on a 2×3 k-mesh that is shifted off Γ. Levels are on a 4×4 one with Γ, which can miss a band's edge, and so are HSE06's energies, as differences from r²SCAN+rVV10's. One-shot HSE06 is HSE06's energy and levels on r²SCAN+rVV10's orbitals, without self-consistency. There is no vibrational energy, substrate or electrode. The learned potential PET-MAD, with an electrostatic term of ours, relaxed 183 arrangements of a face on 1 cut between the layers of cations, with the inside held, and then 10 whole films. With its steps, r²SCAN+rVV10 relaxed 1 structure. No larger cell was searched, and no other phase unless the film fell into it. Every atom was free, with no symmetry. The other functionals' values are single points on that structure and on its crystal's. By our own marks, a film keeps its phase if at most a twentieth of its middle layers' bonds break, as few are new, and as vectors they lie within 0.28 Å of the crystal's on average. A bond that moves by over 1.2 Å counts as broken.", "known_errors": ["r²SCAN+rVV10's bare surface energies, as means over Wulff shapes, against 17 measured on oxides, nearly all by calorimetry on powders: 28% off on average (our mark is 25%), and 7 are too large in size; the changes between them are 79% off (mark 50%), and 37 of 49 go the right way. This missed our marks. The measurements disagree too: monoclinic ZrO2 has 3.45 J/m² by its heat of solution (Radha et al., 2009), and 1.93 by that of adsorbing water (Drazin and Castro, 2015).", "r²SCAN+rVV10's shifts of the outer atoms, against 18 from diffraction on TiO2, Al2O3, MgO and ZnO: 64% off on average (our mark is 40%), and 12 are too large in size; 16 of 18 have the right sign. This missed our marks.", "The crystals' ionisation energies in HSE06, one-shot or self-consistent, against 9 from photoemission on oxides and GaN: 7% off on average (our mark is 10%), and 3 are too large in size; the changes between them are 71% off (mark 50%), and 24 of 27 go the right way. This missed our marks.", "A search with twice the effort, from another seed, found a lower form, by over 0.02 J/m², in 0 of 40 bare films that keep their phase. The largest gain was 0.00 J/m², or 0% of their mean surface energy.", "The records give the forms so found, but a film with no such start may have missed as much.", "In PBEsol, Quantum ESPRESSO's energies for each area differ from VASP's by 1.1% on average, in 82 of our bare films.", "On average over the 27 of our bare ZnO films that had both, one-shot HSE06 differs from self-consistent HSE06 by 0.4% in the energy for each area, +0.32 eV (+5.0%) in the ionisation energy and +0.09 eV (+3.4%) in the gap."], "thickness_at_the_crystal's_density_nm": 0.81, "r²SCAN+rVV10_phase": "Of the 24 bonds that its middle has as cut, it has broken 0, and it has made 0 new. As vectors they lie 0.09 Å from the crystal's. The coordination there is 4.0. So it keeps its phase.", "energies": {"about": "The film's energy over that of its crystal, for the area of its two faces, so it's their mean.", "surface_energy_J_per_m2": {"r²SCAN+rVV10": 1.351, "r²SCAN": 1.172, "PBEsol": 1.052, "LDA": 1.223, "one-shot HSE06": 1.046, "HSE06": 1.044, "spread_as_percent_of_the_main_value": 23}, "the_compound's_usual_phase": "wurtzite (P6₃mc)", "the_film's_energy_over_that_phase's_crystal_meV_per_cation": {"r²SCAN+rVV10": 490.7, "r²SCAN": 425.7, "PBEsol": 382.3, "LDA": 444.2, "one-shot HSE06": 379.9, "HSE06": 379.2}}, "r²SCAN+rVV10_stress": {"about": "The film's stress beyond its crystal's, as the mean of its two faces. It's positive where a face would shrink, and x is along the cell's first axis.", "surface_stress_N_per_m": {"xx": -0.8, "yy": -0.27, "xy": 0.0}}, "r²SCAN+rVV10_polarisation": {"cations'_mean_shift_against_the_anions_along_x_y_and_the_normal_A": {"in_the_crystal": [0.624, 0.0, 0.0], "in_the_film's_middle": [0.627, 0.0, 0.0]}, "about_that_shift": "The film's is the crystal's, plus the mean change in each middle cation's offset from the centre of the 5 anions that are its nearest in the unstrained crystal.", "that_shift_in_the_middle_along_the_crystal's_as_percent_of_it": 100}, "levels_eV": {"the_top's_vacuum_over_the_bottom's": {"r²SCAN+rVV10": 0.0, "r²SCAN": 0.0, "PBEsol": 0.0, "LDA": 0.0, "HSE06": 0.0}, "about_the_edges": "Against the vacuum beside each face. The film's own edges are its last filled and first empty levels, wherever in the film they lie. The crystal's edges are those of the bulk, placed by the mean potential at the middle layers' cations, so they leave out surface states and confinement.", "the_film's_own_edges": {"r²SCAN+rVV10": {"top": {"ionisation_energy": 6.23, "electron_affinity": 4.51}, "bottom": {"ionisation_energy": 6.23, "electron_affinity": 4.51}, "gap": 1.72}, "one-shot HSE06": {"top": {"ionisation_energy": 7.27, "electron_affinity": 4.23}, "bottom": {"ionisation_energy": 7.27, "electron_affinity": 4.23}, "gap": 3.04}, "HSE06": {"top": {"ionisation_energy": 7.0, "electron_affinity": 4.02}, "bottom": {"ionisation_energy": 7.0, "electron_affinity": 4.03}, "gap": 2.98}}, "the_crystal's_edges": {"r²SCAN+rVV10": {"top": {"ionisation_energy": 6.31, "electron_affinity": 5.12}, "bottom": {"ionisation_energy": 6.31, "electron_affinity": 5.12}, "gap": 1.19}, "one-shot HSE06": {"top": {"ionisation_energy": 7.37, "electron_affinity": 4.79}, "bottom": {"ionisation_energy": 7.37, "electron_affinity": 4.79}, "gap": 2.58}, "HSE06": {"top": {"ionisation_energy": 7.1, "electron_affinity": 4.57}, "bottom": {"ionisation_energy": 7.1, "electron_affinity": 4.58}, "gap": 2.52}}}, "r²SCAN+rVV10_structure": {"about": "Coordinations are Hoppe's effective ones, with their weighted bond lengths. An anion's charge is Bader's, with its hydrogens'. A face's anions are those down to 1.2 Å under its outer layer of cations.", "space_group_within_0.05_A": "Pmc2_1", "its_cut_leaves_two_like_faces": true, "the_crystal": {"coordination": 4.0, "bond_A": 1.969, "bader_charge_e": 1.27, "anions": ["2 O on 4 cations at 1.97 Å, -1.27 e"]}, "layers_of_cations_from_the_top": {"coordination": [3.0, 4.0, 4.0, 4.0, 3.0], "bond_A": [1.89, 1.967, 1.975, 1.967, 1.89], "bader_charge_e": [1.22, 1.26, 1.26, 1.26, 1.22]}, "spacings_between_them_A": [1.354, 1.657, 1.656, 1.354], "their_changes_from_the_crystal's_percent": [-16.2, 2.6, 2.5, -16.2], "each_face's_anions_and_any_foreign_ones_inside": {"top": ["2 O on 3 cations at 1.89 Å, -1.21 e"], "bottom": ["2 O on 3 cations at 1.89 Å, -1.21 e"]}, "cell_A": [[5.2, 0.0, 0.0], [0.0, 5.596, 0.0], [0.0, 0.0, 20.5]], "fractional_positions": {"O": "0.8732 0.6745 0.6582; 0.3732 0.3251 0.6582; 0.8735 0.1712 0.5791; 0.3735 0.8283 0.5791; 0.8759 0.6723 0.5000; 0.3759 0.3274 0.5000; 0.8738 0.1713 0.4209; 0.3737 0.8285 0.4209; 0.8736 0.6745 0.3418; 0.3736 0.3252 0.3418", "Zn": "0.0215 0.3719 0.6469; 0.5215 0.6277 0.6469; 0.9939 0.8396 0.5808; 0.4939 0.1599 0.5808; 0.9956 0.3376 0.5000; 0.4956 0.6621 0.5000; 0.9942 0.8397 0.4192; 0.4942 0.1601 0.4192; 0.0219 0.3719 0.3531; 0.5219 0.6278 0.3531"}}, "run_times": ["a crystal's r²SCAN+rVV10 relaxation in VASP, with steps from PET-MAD (4 atoms): 283 s on 8 vCPUs (AMD EPYC).", "a search of the faces with the learned potential PET-MAD, 2 runs (20 atoms): 96 to 128 s each on 16 vCPUs (AMD EPYC).", "a film's r²SCAN+rVV10 relaxation in VASP, with steps from PET-MAD (20 atoms): 624 s on 16 vCPUs (AMD EPYC).", "a film's single points in VASP, in r²SCAN+rVV10, r²SCAN, PBEsol and the LDA, with Bader's charges by critic2 (20 atoms): 617 s on 16 vCPUs (AMD EPYC).", "a film's one-shot HSE06 single point in VASP, after one in r²SCAN+rVV10 (20 atoms): 506 s on 16 vCPUs (AMD EPYC).", "a film's HSE06 single point in VASP, after one in r²SCAN+rVV10 (20 atoms): 3,727 s on 32 vCPUs (AMD EPYC).", "a crystal's single points in VASP, in r²SCAN+rVV10, r²SCAN, PBEsol and the LDA, with Bader's charges by critic2, 2 runs (4 atoms): 226 to 258 s each on 8 vCPUs (AMD EPYC, Intel Xeon).", "a crystal's one-shot HSE06 single point in VASP, after one in r²SCAN+rVV10, 2 runs (4 atoms): 329 to 370 s each on 8 vCPUs (AMD EPYC, Intel Xeon).", "a crystal's HSE06 single point in VASP, after one in r²SCAN+rVV10, 2 runs (4 atoms): 1,824 to 2,383 s each on 32 vCPUs (AMD EPYC)."]}